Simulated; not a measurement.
{"fragment": "CH3CHCHC(CH3)O", "formula": "C5H8O", "face": "CoSi₂(110)", "about": "Part of a network of reactions for the thermal atomic layer deposition of CoSi2 on itself. The slab was cut from the crystal at rev-vdW-DF2's lattice (a = 5.349 Å), and is 7.6 Å thick, with its lowest 60% of atoms held and Co and Si outermost. In rev-vdW-DF2 its surface energy is 16% above that of the lowest face that was tried, (111), at chemical potentials midway between those of the film's equilibria with its two neighbouring solids. In rev-vdW-DF2's tests of this slab with Cl, CO and an adatom, a finer k-mesh than the energies' moved an energy of adsorption by up to 0.03 eV (1.8%), a wider cell (where the site was the same) by 0.02 eV (1.3%), and more held layers by 0.03 eV (1.8%), where the percentages are of those energies' mean size.", "method": "Plane-wave PAW DFT. rev-vdW-DF2 made the structures and vibrations, from starts that learned potentials proposed, and r²SCAN+rVV10, optB88-vdW and RPBE are single points on those structures. optB88-vdW is close kin to rev-vdW-DF2, so their agreement shows little, and RPBE has no dispersion, so it binds large fragments too weakly. A star marks what is adsorbed. Each fragment is alone in its cell on a clean face, where a film that grows is crowded and rough. Energies are electronic, with no zero-point energy unless they say so. The slab is Co30Si60, with its lowest 54 atoms held, in a cell of 1.21 nm² by 25 Å, with a dipole correction. Its k-mesh is 2×2 shifted for structures and 3×3 shifted for energies, which are extrapolated from a Gaussian smearing of 0.2 eV. Each energy had a search for lower electronic states. rev-vdW-DF2's also tested for a magnet, and the other methods have spin only where it found one. Free molecules and solids were relaxed in rev-vdW-DF2 too, in cells and meshes of their own, and each method has one cutoff for them and the slab. Atoms count as bonded within 1.22 times the sum of their covalent radii plus 0.1 Å, and hollows of different stacking aren't told apart. Wavenumbers are with the slab held still, so by the reduced mass the stretch of a bond to one of its atoms is too low, by up to about half where that atom is much the lighter.", "search": "The learned potential PET-MAD relaxed 112 starts, which were made by docking it at random sites. It then tried 96 changes to the lowest. Another learned potential relaxed 144 more starts. DFT relaxed 5 of the proposed structures.", "known_errors": ["Against 9 binding energies of H, O and small molecules on Ru, Rh and Ir, derived from measurements, the mean absolute error was 0.33 eV (29% of the mean size) in rev-vdW-DF2, 0.49 (43%) in r²SCAN+rVV10, 0.33 (29%) in optB88-vdW and 0.29 (25%) in RPBE. In rev-vdW-DF2, all of them were too strong. RPBE's error is mostly that of NH₃ and two alkanes, which it binds too weakly or not at all. In rev-vdW-DF2, 7 differences between them of over 0.2 eV (0.61 on average) were 25% off, and 100% had the right sign. So rev-vdW-DF2 missed our pass mark (0.2 eV and 25%, with differences under 50% off and 85% right in sign). Trends between faces are barely tested. No measured case had a halogen, a precursor or a large ligand, or was on Mo or a compound.", "A random 75 early fragments were searched again, about three times as hard and from another seed. In rev-vdW-DF2 that found a state over 0.1 eV lower (3% of a mean formation energy) in 6 of them, by at most 0.8 eV. The larger ones among them had had about 50 to 65 starts on PET-MAD, where later ones have 112."], "adsorption_energy_eV": {"reaction": "CH3CHCHC(CH3)O(g) → CH3CHCHC(CH3)O*", "rev-vdW-DF2": -2.16, "r²SCAN+rVV10": -2.42, "optB88-vdW": -2.19, "RPBE": -0.71, "range": "1.71 eV, 91% of their mean size (0.26 eV without RPBE)", "signs": "agree"}, "formation_energy_eV": {"reaction": "5 CH4(g) + H2O(g) → CH3CHCHC(CH3)O* + 7 H2(g)", "rev-vdW-DF2": 3.24, "r²SCAN+rVV10": 3.66, "optB88-vdW": 3.12, "RPBE": 5.25, "range": "2.13 eV, 56% of their mean size (0.54 eV without RPBE)", "signs": "agree"}, "desorption": {"about": "Whole, by detailed balance with an ideal gas, assuming that every collision sticks with no barrier, on 15 sites a nm². It may react sooner. The adsorbate's atoms vibrate harmonically on a rigid slab, with imaginary modes and those under 50 cm⁻¹ raised to that, which understates the entropy of what is loosely bound.", "°C": [200, 300, 400], "rev-vdW-DF2_zero_point_change_on_adsorbing_eV": 0.04, "free_energy_of_adsorption_at_10_Pa_eV": {"rev-vdW-DF2": [-0.64, -0.32, -0.01], "r²SCAN+rVV10": [-0.89, -0.58, -0.27], "optB88-vdW": [-0.67, -0.35, -0.04]}, "log10_rate_constant_per_s": {"rev-vdW-DF2": [-2.8, 1.1, 3.8], "r²SCAN+rVV10": [-5.6, -1.2, 1.8], "optB88-vdW": [-3.1, 0.8, 3.5], "range": [2.8, 2.3, 2.0]}, "unbound_at_this_structure_or_too_weakly_bound_for_a_rate_in": ["RPBE"]}, "in_rev-vdW-DF2": {"bonded": "C to 1 Co (×2); C to 1 Si; O to 1 Si", "bonds_to_the_slab_Å": {"C5–Co(s)": [2.15], "C7–Co(s)": [2.21], "C9–Si(s)": [1.94], "O14–Si(s)": [1.69]}, "own_bonds_Å": {"C1–C5": 1.51, "C5–C7": 1.4, "C7–C9": 1.52, "C9–C10": 1.52, "C9–O14": 1.44}, "bader_charge_e": -1.44, "bader_charges_e": {"C1": 0.04, "C5": -0.1, "C7": -0.13, "C9": -0.1, "C10": 0.03, "O14": -1.3}, "work_function_eV": {"clean": 5.09, "with_it": 4.62}, "d_band_centre_of_the_bonded_atoms_when_clean_eV": -1.17, "largest_move_of_a_slab_atom_Å": 0.28, "wavenumbers_cm-1": "68 103 152 186 195 223 239 252 264 361 397 434 451 546 654 800 832 894 921 939 1003 1021 1067 1094 1137 1210 1243 1346 1357 1417 1419 1423 1430 1472 2916 2921 2977 2995 3009 3012 3012 3037", "poses_and_their_eV_above_it_on_the_structures_mesh": [["C to 1 Co (×2); C to 1 Si; O to 1 Si", 0.0], ["C to 1 Si; C to 1 Co (×2); O to 1 Si", 0.01], ["C to 1 Si; C to 1 Co (×2); O to 1 Si", 0.03], ["C to 1 Si; C to 1 Co (×2); O to 1 Si", 0.12]], "structure_Å": "C1 0.00 0.00 3.17; H2 -0.23 0.13 4.24; H3 -0.25 -1.04 2.89; H4 1.08 0.14 3.04; C5 -0.79 1.00 2.37; H6 -0.52 2.04 2.55; C7 -2.10 0.73 1.94; H8 -2.52 -0.27 2.13; C9 -3.15 1.79 1.66; C10 -3.25 2.87 2.73; H11 -3.54 2.42 3.69; H12 -4.01 3.61 2.44; H13 -2.29 3.40 2.86; O14 -4.44 1.19 1.50; Co(s) -0.71 0.73 0.23; Si(s) -2.52 2.33 -0.09; Si(s) -5.22 1.25 0.00"}, "run_times": ["a search for a fragment's poses with the learned potential PET-MAD (104 atoms): 872 s on 16 vCPUs (Intel Xeon).", "relaxations with a learned potential, and not DFT (104 atoms): 40 s on one shared H100.", "rev-vdW-DF2 relaxation of a slab, 6 runs (90 to 104 atoms): 25 to 373 s each on 16 vCPUs (AMD EPYC, Intel Xeon).", "rev-vdW-DF2 single point on a slab, with a search for lower electronic states, 3 runs (90 to 104 atoms): 59 to 930 s each on 16 vCPUs (AMD EPYC, Intel Xeon).", "r²SCAN+rVV10 single point on a slab, with a search for lower electronic states, 2 runs (90 to 104 atoms): 132 to 207 s each on 16 vCPUs (AMD EPYC).", "optB88-vdW single point on a slab, with a search for lower electronic states, 2 runs (90 to 104 atoms): 55 to 154 s each on 16 vCPUs (AMD EPYC, Intel Xeon).", "RPBE single point on a slab, with a search for lower electronic states, 2 runs (90 to 104 atoms): 38 to 161 s each on 16 vCPUs (AMD EPYC, Intel Xeon).", "rev-vdW-DF2 force constants of an adsorbate by finite differences in the DFT code, 3 runs (104 atoms): 516 to 915 s each on 16 vCPUs (Intel Xeon)."]}